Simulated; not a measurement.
{"fragment": "CH3CH2OH", "formula": "C2H6O", "covered_by": "hfac*, 2 in the cell, or 1.3 a nm²", "abbreviations": {"hfac": "hexafluoroacetylacetonate, C5HO2F6"}, "face": "Ru(0001)", "about": "Part of a network of reactions for the thermal atomic layer deposition of Ru on itself. The slab was cut from the crystal at rev-vdW-DF2's lattice (a = 2.711, c = 4.276 Å), and is 6.4 Å thick, with its lowest 50% of atoms held. In rev-vdW-DF2's tests of this slab with Cl, CO and an adatom, a finer k-mesh than the energies' moved an energy of adsorption by up to 0.01 eV (0.5%), a wider cell (where the site was the same) by 0.01 eV (0.6%), and more held layers by 0.07 eV (3.3%), where the percentages are of those energies' mean size.", "method": "Plane-wave PAW DFT in our DFT code. rev-vdW-DF2 made the structures and vibrations, from starts that learned potentials proposed, and r²SCAN+rVV10, optB88-vdW and RPBE are single points on those structures. optB88-vdW is close kin to rev-vdW-DF2, so their agreement shows little. RPBE has no dispersion, so it binds large fragments too weakly, to the slab and to each other. A star marks what is adsorbed. Energies are electronic, with no zero-point energy unless they say so. PET-MAD ran with D3 dispersion. The slab is Ru100, with its lowest 50 atoms held, in a cell of 1.59 nm² by 25 Å, with a dipole correction. Its k-mesh is 2×2 shifted for structures and 3×3 shifted for energies, which are extrapolated from a Gaussian smearing of 0.2 eV. Each energy had a search for lower electronic states. rev-vdW-DF2's also tested for a magnet, and the other methods have spin only where it found one. In a bond or a structure the slab's atoms are marked (s) and the layer's (l), and z is from the slab's highest atom under the layer alone. Atoms count as bonded within 1.22 times the sum of their covalent radii plus 0.1 Å, and hollows of different stacking aren't told apart. Wavenumbers are with the slab held still, so by the reduced mass the stretch of a bond to one of its atoms is too low, by up to about half where that atom is much the lighter. The layer is held still too, so the stretch of a heavy atom's bond to one of its light atoms can be several times too low. The layer's copies are spectators, and whatever the equation names is added to them. Every structure has that same count, which stay whole on the slab but are arranged anew, and its energy is taken against the layer alone, as its own search arranged it, which needn't be the lowest way. What is added can squeeze the spectators into the rest of a small cell, which can cost more than on a wide face at this coverage. Only a metal atom that is added, bare or in a complex, may bond to spectators, and not if one of its ligands is their like. Any other bond to one counts as another species, and so as another step. Whether such a layer would form, or last at a process's temperature, isn't tested here.", "the_layer_alone_in_rev-vdW-DF2": {"copies_by_their_bonds": {"C to 1 Ru (×2); C to 2 Ru; O to 2 Ru (×2)": 2}}, "known_errors": ["Against 9 binding energies of H, O and small molecules on Ru, Rh and Ir, derived from measurements, the mean absolute error was 0.33 eV (29% of the mean size) in rev-vdW-DF2, 0.49 (43%) in r²SCAN+rVV10, 0.33 (29%) in optB88-vdW and 0.29 (25%) in RPBE. In rev-vdW-DF2, all of them were too strong. RPBE's error is mostly that of NH₃ and two alkanes, which it binds too weakly or not at all. In rev-vdW-DF2, 7 differences between them of over 0.2 eV (0.61 on average) were 25% off, and 100% had the right sign. So rev-vdW-DF2 missed our pass mark (0.2 eV and 25%, with differences under 50% off and 85% right in sign). Trends between faces are barely tested. No measured case had a halogen, a precursor or a large ligand, or was on Mo or a compound.", "That check is of clean faces. Among spectators only two values were checked, water's binding among O on Ru and CO's barrier to burning among O on Rh (with 0.44 of a layer, against the measured 0.5), and the mean absolute error was 0.18 eV (20% of the mean size) in rev-vdW-DF2, 0.33 (37%) in r²SCAN+rVV10, 0.18 (21%) in optB88-vdW and 0.27 (30%) in RPBE. These are too few for a pass.", "A lower arrangement may exist. A fragment that is no step's reactant has seldom had such a start.", "Of 161 random states and tops on covered faces, a search twice as long from another seed found one lower by over 0.1 eV for 29 (18%), by 1.12 eV at most, and only a higher one for 25. It found one for 1 of the 2 that had none.", "In 14 random cases with no spin in the narrower cells, VASP's r²SCAN+rVV10 gave the saddles' heights over their two ends within 0.008 eV of this program's on average (1.0% of their mean size), and 0.04 eV at worst."], "search": "The learned potential PET-MAD relaxed 73 starts, and then 32 changes to the lowest. Another learned potential relaxed the lowest again. DFT relaxed 4 of the proposed structures.", "reaction": "CH3CH2OH(g) → CH3CH2OH*", "its_energy_eV": {"covered": {"rev-vdW-DF2": -1.34, "r²SCAN+rVV10": -1.5, "optB88-vdW": -1.46, "RPBE": -0.33, "range": "1.17 eV, 101% of their mean size (0.16 eV without RPBE)", "signs": "agree"}, "clean": {"rev-vdW-DF2": -0.83, "r²SCAN+rVV10": -1.02, "optB88-vdW": -0.88, "RPBE": -0.03}}, "rise_from_the_clean_face_eV": {"rev-vdW-DF2": -0.51, "r²SCAN+rVV10": -0.48, "optB88-vdW": -0.58, "RPBE": -0.3, "range": "0.28 eV, 60% of their mean size (0.10 eV without RPBE)", "signs": "agree"}, "in_rev-vdW-DF2": {"bonded": "O to 1 Ru", "bonded_on_the_clean_face": "O to 1 Ru", "bonds_to_the_slab_Å": {"O8–Ru(s)": [2.12]}, "own_bonds_Å": {"C1–H2": 1.1, "C1–H3": 1.1, "C1–H4": 1.1, "C1–C5": 1.51, "C5–H6": 1.1, "C5–H7": 1.1, "C5–O8": 1.45, "O8–H9": 1.0}, "bader_charge_e": 0.11, "bader_charges_e": {"C1": 0.03, "H2": -0.0, "H3": 0.02, "H4": 0.02, "C5": 0.46, "H6": 0.03, "H7": 0.04, "O8": -1.1, "H9": 0.62}, "work_function_eV": {"the_layer_alone": 5.59, "with_it": 5.26}, "wavenumbers_cm-1": "44 60 105 122 188 255 368 423 698 775 857 1000 1069 1111 1250 1328 1338 1361 1423 1430 1444 2919 2938 2984 3001 3033 3080", "to_the_nearest_spectators_Å": ["H9–O(l) 1.69", "O8–O(l) 2.81"], "structure_Å": "C1 0.00 0.00 3.66; H2 -0.31 0.70 2.87; H3 0.56 0.57 4.42; H4 -0.90 -0.42 4.13; C5 0.89 -1.09 3.10; H6 1.81 -0.67 2.66; H7 1.19 -1.83 3.86; O8 0.23 -1.80 2.02; H9 -0.31 -2.60 2.29; Ru(s) 0.44 -1.69 -0.09; O(l) -1.28 -3.92 1.91; O(l) 2.74 -3.00 1.63"}, "notes": ["Some of the clean face's values are from a cell of another width."], "run_times": ["a search for a fragment's layers with the learned potential PET-MAD (212 atoms): 6,185 s on 16 vCPUs (AMD EPYC).", "anneals by molecular dynamics, and relaxations with a learned potential, and not DFT (128 atoms): 89 s on one shared H100.", "relaxations with a learned potential, and not DFT, 2 runs (128 to 137 atoms): 2 to 3 s each on one shared H100.", "rev-vdW-DF2 relaxation of a slab in our DFT code, 8 runs (128 to 137 atoms): 179 to 1,143 s each on 16 vCPUs (AMD EPYC, Intel Xeon).", "a run of our DFT code that needed more memory (128 atoms): 363 s on 16 vCPUs (AMD EPYC).", "rev-vdW-DF2 single point on a slab in our DFT code, with a search for lower electronic states (128 atoms): 447 s on 32 vCPUs (AMD EPYC).", "a search for a fragment's poses with the learned potential PET-MAD (109 atoms): 677 s on 16 vCPUs (AMD EPYC).", "a search for a fragment's poses among spectators with the learned potential PET-MAD (137 atoms): 538 s on 16 vCPUs (AMD EPYC).", "rev-vdW-DF2 single point on a slab in our DFT code, with a search for lower electronic states, 3 runs (128 to 137 atoms): 69 to 2,232 s each on 16 vCPUs (AMD EPYC, Intel Xeon).", "r²SCAN+rVV10 single point on a slab in our DFT code, with a search for lower electronic states, 2 runs (128 to 137 atoms): 574 to 650 s each on 16 vCPUs (Intel Xeon).", "optB88-vdW single point on a slab in our DFT code, with a search for lower electronic states, 2 runs (128 to 137 atoms): 141 to 169 s each on 16 vCPUs (AMD EPYC).", "RPBE single point on a slab in our DFT code, with a search for lower electronic states, 2 runs (128 to 137 atoms): 119 to 225 s each on 16 vCPUs (AMD EPYC, Intel Xeon).", "rev-vdW-DF2 force constants of an adsorbate by finite differences in our DFT code, 2 runs (137 atoms): 1,083 to 2,079 s each on 16 vCPUs (AMD EPYC, Intel Xeon)."]}